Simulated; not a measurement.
{"formula": "NaCrSi2O6", "space_group": "C2/c", "property": "infrared spectrum", "method": {"name": "r²SCAN+U (U = 1 eV on Cr), from the harmonic vibrations at Γ and the Born charges, with those charges from Berry phases, and with the electronic permittivity in HSE06", "program": "dft", "known_error": "In our tests of r²SCAN on 200 measured infrared and Raman lines of 41 crystals, half of the frequencies were within 1.6% and nine in ten within 7%, soft ones worst, but no intensity was compared with a measurement; none of those tests was on a magnet."}, "notes": ["In our tests HSE06's electronic permittivity was 5% below the measured one in MnO, and 7 to 25% below PBEsol+U's in four oxides.", "By symmetry, the optical modes are 14Ag + 16Bg, seen in Raman spectra alone; and 13Au + 14Bu, seen in infrared spectra alone.", "Only a few kinds of bond are examined in naming a mode's motion, so it may also stretch others.", "The lines are at their harmonic, transverse frequencies. Stability away from Γ wasn't calculated. Intensities are areas, averaged over directions and for a mole of the formula as it's written. A relative one has the largest as 100, and is null where symmetry forbids the line. Brackets give the direction of the field that is absorbed. Only the main shares of the kinetic energy are given.", "The remaining notes are on the crystal's structure and ground state.", "In our tests on oxides, the gap in r²SCAN with a U missed measured ones by 0.5 eV on average, and was about as often too wide as too narrow.", "r²SCAN+U can choose the wrong magnetic order, or give one to a crystal that really has none."], "caution": "Some of these results are doubtful; see the notes after them.", "values": {"infrared_active_lines": 27, "strongest_line_cm-1": 880, "its_intensity_km_per_mol": 1501, "total_intensity_km_per_mol": 7956, "highest_polar_longitudinal_frequency_cm-1": 1175, "lines": [{"frequency_cm-1": 121, "symmetry": "Bg", "relative_intensity": null, "raman_active": true, "kinetic_energy": "Na 86%"}, {"frequency_cm-1": 133, "symmetry": "Bu (⊥ b)", "relative_intensity": 3, "raman_active": false, "kinetic_energy": "Na 71%, O 20%"}, {"frequency_cm-1": 139, "symmetry": "Ag", "relative_intensity": null, "raman_active": true, "kinetic_energy": "O 73%, Si 22%"}, {"frequency_cm-1": 162, "symmetry": "Bu (⊥ b)", "relative_intensity": 0, "raman_active": false, "kinetic_energy": "O 72%"}, {"frequency_cm-1": 175, "symmetry": "Bg", "relative_intensity": null, "raman_active": true, "kinetic_energy": "O 68%, Si 24%"}, {"frequency_cm-1": 191, "symmetry": "Ag", "relative_intensity": null, "raman_active": true, "kinetic_energy": "Na 55%, O 26%, Si 18%"}, {"frequency_cm-1": 199, "symmetry": "Bg", "relative_intensity": null, "raman_active": true, "kinetic_energy": "O 39%, Na 27%, Cr 24%"}, {"frequency_cm-1": 205, "symmetry": "Ag", "relative_intensity": null, "raman_active": true, "kinetic_energy": "O 67%, Si 31%"}, {"frequency_cm-1": 218, "symmetry": "Au (∥ b)", "relative_intensity": 1, "raman_active": false, "kinetic_energy": "O 59%, Cr 22%"}, {"frequency_cm-1": 229, "symmetry": "Au (∥ b)", "relative_intensity": 6, "raman_active": false, "kinetic_energy": "Na 75%, O 20%"}, {"frequency_cm-1": 235, "symmetry": "Bg", "relative_intensity": null, "raman_active": true, "kinetic_energy": "Na 57%, Cr 24%"}, {"frequency_cm-1": 249, "symmetry": "Bu (⊥ b)", "relative_intensity": 2, "raman_active": false, "kinetic_energy": "Na 56%, O 29%"}, {"frequency_cm-1": 254, "symmetry": "Ag", "relative_intensity": null, "raman_active": true, "kinetic_energy": "Cr 47%, O 22%, Si 17%"}, {"frequency_cm-1": 267, "symmetry": "Bu (⊥ b)", "relative_intensity": 0, "raman_active": false, "kinetic_energy": "O 54%, Na 40%"}, {"frequency_cm-1": 292, "symmetry": "Ag", "relative_intensity": null, "raman_active": true, "kinetic_energy": "O 49%, Na 26%"}, {"frequency_cm-1": 297, "symmetry": "Bg", "relative_intensity": null, "raman_active": true, "kinetic_energy": "O 52%, Cr 40%"}, {"frequency_cm-1": 297, "symmetry": "Bu (⊥ b)", "relative_intensity": 2, "raman_active": false, "kinetic_energy": "O 49%, Cr 33%, Si 15%"}, {"frequency_cm-1": 304, "symmetry": "Au (∥ b)", "relative_intensity": 0, "raman_active": false, "kinetic_energy": "O 83%"}, {"frequency_cm-1": 319, "symmetry": "Bg", "relative_intensity": null, "raman_active": true, "kinetic_energy": "O 72%"}, {"frequency_cm-1": 320, "symmetry": "Bu (⊥ b)", "relative_intensity": 18, "raman_active": false, "kinetic_energy": "O 60%, Cr 23%, Si 17%"}, {"frequency_cm-1": 324, "symmetry": "Au (∥ b)", "relative_intensity": 0, "raman_active": false, "kinetic_energy": "O 77%"}, {"frequency_cm-1": 334, "symmetry": "Bg", "relative_intensity": null, "raman_active": true, "kinetic_energy": "O 48%, Cr 33%, Si 16%"}, {"frequency_cm-1": 335, "symmetry": "Ag", "relative_intensity": null, "raman_active": true, "kinetic_energy": "O 89%"}, {"frequency_cm-1": 372, "symmetry": "Bg", "relative_intensity": null, "raman_active": true, "kinetic_energy": "O 70%"}, {"frequency_cm-1": 380, "symmetry": "Bg", "relative_intensity": null, "raman_active": true, "kinetic_energy": "O 78%, Cr 18%"}, {"frequency_cm-1": 389, "symmetry": "Bu (⊥ b)", "relative_intensity": 7, "raman_active": false, "kinetic_energy": "O 75%, Si 23%"}, {"frequency_cm-1": 392, "symmetry": "Au (∥ b)", "relative_intensity": 2, "raman_active": false, "kinetic_energy": "O 77%, Si 22%"}, {"frequency_cm-1": 404, "symmetry": "Ag", "relative_intensity": null, "raman_active": true, "kinetic_energy": "O 70%, Si 17%"}, {"frequency_cm-1": 405, "symmetry": "Au (∥ b)", "relative_intensity": 11, "raman_active": false, "kinetic_energy": "O 70%, Cr 18%"}, {"frequency_cm-1": 413, "symmetry": "Bu (⊥ b)", "relative_intensity": 16, "raman_active": false, "kinetic_energy": "O 71%, Cr 24%"}, {"frequency_cm-1": 416, "symmetry": "Ag", "relative_intensity": null, "raman_active": true, "kinetic_energy": "O 90%"}, {"frequency_cm-1": 480, "symmetry": "Bg", "relative_intensity": null, "raman_active": true, "kinetic_energy": "O 47%, Cr 26%, Si 26%"}, {"frequency_cm-1": 486, "symmetry": "Au (∥ b)", "relative_intensity": 31, "raman_active": false, "kinetic_energy": "O 70%, Si 23%"}, {"frequency_cm-1": 495, "symmetry": "Bu (⊥ b)", "relative_intensity": 63, "raman_active": false, "kinetic_energy": "O 72%, Cr 18%"}, {"frequency_cm-1": 498, "symmetry": "Au (∥ b)", "relative_intensity": 0, "raman_active": false, "kinetic_energy": "O 61%, Si 26%"}, {"frequency_cm-1": 517, "symmetry": "Ag", "relative_intensity": null, "raman_active": true, "kinetic_energy": "O 85%"}, {"frequency_cm-1": 538, "symmetry": "Bg", "relative_intensity": null, "raman_active": true, "kinetic_energy": "O 94%"}, {"frequency_cm-1": 546, "symmetry": "Ag", "relative_intensity": null, "raman_active": true, "kinetic_energy": "O 56%, Si 36%"}, {"frequency_cm-1": 557, "symmetry": "Bu (⊥ b)", "relative_intensity": 5, "raman_active": false, "kinetic_energy": "O 53%, Si 29%, Cr 18%"}, {"frequency_cm-1": 560, "symmetry": "Bg", "relative_intensity": null, "raman_active": true, "kinetic_energy": "O 66%, Si 26%"}, {"frequency_cm-1": 564, "symmetry": "Au (∥ b)", "relative_intensity": 13, "raman_active": false, "kinetic_energy": "O 96%"}, {"frequency_cm-1": 640, "symmetry": "Bu (⊥ b)", "relative_intensity": 14, "raman_active": false, "kinetic_energy": "O 55%, Si 40%"}, {"frequency_cm-1": 679, "symmetry": "Ag", "relative_intensity": null, "raman_active": true, "kinetic_energy": "O 65%, Si 35%"}, {"frequency_cm-1": 741, "symmetry": "Au (∥ b)", "relative_intensity": 1, "raman_active": false, "kinetic_energy": "Si 86%", "motion": "stretches Si–O"}, {"frequency_cm-1": 765, "symmetry": "Bg", "relative_intensity": null, "raman_active": true, "kinetic_energy": "Si 83%, O 17%", "motion": "stretches Si–O"}, {"frequency_cm-1": 867, "symmetry": "Bg", "relative_intensity": null, "raman_active": true, "kinetic_energy": "O 79%, Si 21%", "motion": "stretches Si–O"}, {"frequency_cm-1": 867, "symmetry": "Au (∥ b)", "relative_intensity": 2, "raman_active": false, "kinetic_energy": "O 77%, Si 23%", "motion": "stretches Si–O"}, {"frequency_cm-1": 880, "symmetry": "Bu (⊥ b)", "relative_intensity": 100, "raman_active": false, "kinetic_energy": "O 63%, Si 37%", "motion": "stretches Si–O"}, {"frequency_cm-1": 951, "symmetry": "Ag", "relative_intensity": null, "raman_active": true, "kinetic_energy": "O 60%, Si 40%", "motion": "stretches Si–O"}, {"frequency_cm-1": 974, "symmetry": "Bu (⊥ b)", "relative_intensity": 83, "raman_active": false, "kinetic_energy": "O 76%, Si 24%", "motion": "stretches Si–O"}, {"frequency_cm-1": 977, "symmetry": "Ag", "relative_intensity": null, "raman_active": true, "kinetic_energy": "O 77%, Si 23%", "motion": "stretches Si–O"}, {"frequency_cm-1": 994, "symmetry": "Bg", "relative_intensity": null, "raman_active": true, "kinetic_energy": "O 65%, Si 35%", "motion": "stretches Si–O"}, {"frequency_cm-1": 1012, "symmetry": "Au (∥ b)", "relative_intensity": 79, "raman_active": false, "kinetic_energy": "O 68%, Si 32%", "motion": "stretches Si–O"}, {"frequency_cm-1": 1027, "symmetry": "Bu (⊥ b)", "relative_intensity": 27, "raman_active": false, "kinetic_energy": "O 66%, Si 34%", "motion": "stretches Si–O"}, {"frequency_cm-1": 1034, "symmetry": "Ag", "relative_intensity": null, "raman_active": true, "kinetic_energy": "O 71%, Si 28%", "motion": "stretches Si–O"}, {"frequency_cm-1": 1051, "symmetry": "Au (∥ b)", "relative_intensity": 40, "raman_active": false, "kinetic_energy": "O 87%", "motion": "stretches Si–O"}, {"frequency_cm-1": 1059, "symmetry": "Bg", "relative_intensity": null, "raman_active": true, "kinetic_energy": "O 85%", "motion": "stretches Si–O"}]}, "structure": {"cell": {"a": 9.593, "b": 8.714, "c": 5.28, "beta": 107.68}, "sites": [["Na", "4e", 0, 0.2006, 0.25], ["Cr", "4e", 0, 0.5924, 0.25], ["Si", "8f", 0.2072, 0.0916, 0.7648], ["O", "8f", 0.114, 0.4201, 0.1375], ["O", "8f", 0.1393, 0.2589, 0.6944], ["O", "8f", 0.1467, 0.0097, 0.9899]], "relaxed_in": "r²SCAN+U (U = 1 eV on Cr)", "starting_structure": "a measured one from the Crystallography Open Database"}, "ground_state": {"method": "r²SCAN+U", "program": "dft", "energy_above_hull_meV_per_atom": 0, "magnetic_order": "ferromagnetic", "kind_of_order_is_decided_in_this_method": false}, "notes_on_the_results": {"notes": ["The second strongest line, at 974 cm⁻¹, is 83% as strong as the strongest, so a small error could make them change places.", "The Born charges, as means over directions and each element's atoms, are 1.10 for Na, 3.19 for Cr, 3.53 for Si and −1.89 for O. A line's dipole needn't follow from the mean Born charges, since their principal values run from −3.26 to −1.06 for O.", "The remaining notes are on the crystal's structure and ground state.", "The magnetic order is undecided, since the lowest states are too close to rank with confidence.", "The gap depends on the order: in r²SCAN+U and on the same k-points, another state, with opposed spins and no net moment, has a gap that is 0.12 eV wider."]}, "run_times": {"this_property": ["r²SCAN+U finite-difference Γ-point phonons with their ground state (20 atoms, 45 k-points, spin-polarised): 3.6 min on 16 vCPUs (Intel Xeon).", "r²SCAN+U single point with Berry-phase polarisation, 31 runs (20 atoms, 80 k-points, spin-polarised): 6 to 41 s each on 16 vCPUs, summing to 8.1 min.", "HSE06 single point (20 atoms, 12 k-points, spin-polarised): 9 s on 16 vCPUs (AMD EPYC).", "HSE06 DFPT permittivity and Born charges with their ground state (20 atoms, 12 k-points, further k-points of its own for the field's response, spin-polarised): 1.9 min on 16 vCPUs (AMD EPYC).", "Together these used 3.7 vCPU-hours."]}}